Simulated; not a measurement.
{"formula": "ZnP2", "space_group": "P2_1/c", "property": "large polarons", "method": {"name": "r²SCAN, by Fröhlich's model and Feynman's solution of it, from the band masses, the Born charges and the vibrations at Γ", "program": "dft", "known_error": "In our tests on six simple semiconductors and halides, the electrons' coupling lay within 20% of the value that follows from measurements in five (listed by Devreese, arXiv:cond-mat/0004497) and was half of it in CuCl (whose measured phonon we took from memory), and holes, edges of d or f bands and compounds of Pb, Bi or Po weren't tested."}, "notes": ["Masses are in electron masses, at the polar phonons' energy from each band edge, and α is the Fröhlich coupling. The model leaves out short-range forces, which can trap a carrier whatever its α."], "caution": "Some of these results are doubtful; see the notes after them.", "structure": {"cell": {"a": 8.811, "b": 7.264, "c": 7.534, "beta": 102.35}, "sites": [["Zn", "4e", 0.082, 0.2472, 0.3945], ["Zn", "4e", 0.3923, 0.5962, 0.2244], ["P", "4e", 0.0766, 0.7439, 0.8949], ["P", "4e", 0.2351, 0.5191, 0.4401], ["P", "4e", 0.242, 0.5157, 0.9283], ["P", "4e", 0.3756, 0.573, 0.7166]], "relaxed_in": "r²SCAN", "starting_structure": "a calculated one from the Materials Project"}, "values": {"electron_frohlich_coupling": 0.155, "electron_polaron_binding_meV": 4.8, "electron_polaron_mass_m_e": 0.32, "hole_frohlich_coupling": 0.209, "hole_polaron_binding_meV": 6.5, "hole_polaron_mass_m_e": 0.45, "mean_longitudinal_polar_phonon_meV": 31}, "ground_state": {"method": "r²SCAN", "program": "dft", "energy_above_hull_meV_per_atom": 0, "magnetic_order": "none"}, "notes_on_the_results": {"notes": ["ε∞ is 9.07 and ε₀ is 10.1, and 1/ε∞ − 1/ε₀, as a mean over directions, is 0.0117. The longitudinal polar modes that screen most lie between 27 and 43 meV.", "Electrons, at Γ: the conductivity mass is 0.31, and α uses ⟨√m⟩² = 0.37. Summed over the polar modes, α is 0.16, and with a mean phonon of 31 meV the length √(ħ/2mω) is 18.2 Å. The polaron is bound by 4.8 meV, and its mass is 0.32. With the band's anisotropy, the coupling is taken to add to the polaron's mass as α = 0.18 would in a round band. By direction and band, the masses run from about 0.15 to 0.75 or more, so one mass stands for them only roughly.", "Holes, at Γ: the conductivity mass is 0.42, and α uses ⟨√m⟩² = 0.65. Summed over the polar modes, α is 0.21, and with a mean phonon of 31 meV the length √(ħ/2mω) is 13.7 Å. The polaron is bound by 6.5 meV, and its mass is 0.45. With the band's anisotropy, the coupling is taken to add to the polaron's mass as α = 0.32 would in a round band. By direction and band, the masses run from about 0.16 to 6.9 or more, so one mass stands for them only roughly.", "With so narrow a calculated gap, ε∞ and a light band's mass can be far off, and the polarons' values with them.", "The remaining notes are on the crystal's structure and ground state.", "At its size, the gap in r²SCAN is typically 20 to 40% too narrow, by our tests, and can be under half the real one."]}, "run_times": {"this_property": ["r²SCAN DFPT Γ-point phonons, permittivity and Born charges with their ground state (24 atoms, 54 k-points, 360-point k-mesh for the field's response in a reduced basis): 20 min on 16 vCPUs (AMD EPYC).", "r²SCAN single point with band energies, 2 runs (24 atoms, 54 k-points): 9 s (bands at 10 k-points) and 19 s (bands at 105 k-points) on 16 vCPUs (AMD EPYC).", "r²SCAN single point with band energies (24 atoms, 54 k-points, bands at 17 k-points): 38 s on 4 vCPUs (Intel Xeon 6975P-C).", "Together these used 5.4 vCPU-hours."]}}